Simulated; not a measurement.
{"formula": "Ti3FeIr2GaAl2", "space_group": "Amm2", "property": "orbital make-up of the electronic states", "method": {"name": "r²SCAN, with Löwdin's projections of the states", "program": "our DFT code", "known_error": "In our tests on 61 crystals, our DFT code and VASP agreed within 0.05 eV on a centre and 1 point on a share nine times in ten, but another choice of orbitals often changes a share by 10 to 60% of itself, and typically moves a centre by 0.1 eV, or by 0.3 for an early metal's d and 0.7 for a metal's p."}, "notes": ["Our DFT code projects the states on free atoms' orbitals, made orthogonal by Löwdin's method, and our own script averages over energy, so counts and shares are approximate.", "A shell's centre is the mean energy of the middle 80% of its filled states, over all its element's atoms, and its marks are the means around their 10% and 90% points. Its count includes its share of the bonds, so a formally empty shell has one too.", "Energies are from the Fermi level, and states are counted down to −12 eV, or −17 for Ti 3d, Ga 4s, Ga 4p and Al 3p. A shell may have gaps between its marks, so its centre is a mean and needn't be a level. Weight in a distant band can pull a mark far out, and the centre too.", "Densities of states are of both spins, and are converged to about 5%, except beside narrow peaks and in dips. Those at the Fermi level are averaged over about 0.1 eV, so beside a steep edge they take in its tail.", "The rest of the states lies in shells that aren't named, such as most elements' outer s, or in no orbital, as between the atoms. Most metals' empty p shells aren't projected on, so their neighbours' counts and shares take in part of that weight.", "These states are calculated without spin–orbit coupling, which would split Ir 5d.", "The remaining notes are on the crystal's structure and ground state.", "r²SCAN puts the magnetic metals Cr, Fe and Co too low in energy beside many of their compounds, so one that has been made can seem unstable, most of all where that element is among its competing phases.", "r²SCAN can give a metal moments that are too large, or that the real one lacks, and can choose the wrong order."], "caution": "The crystal's structure or ground state is in some doubt; see the notes after the results.", "values": {"filled_shells": {"Ti 3d": {"electrons_per_atom": 2.8, "centre_eV": -2.08, "lower_mark_eV": -5.0, "upper_mark_eV": -0.3}, "Fe 3d": {"electrons_per_atom": 6.9, "centre_eV": -2.18, "lower_mark_eV": -3.9, "upper_mark_eV": -0.6}, "Ir 5d": {"electrons_per_atom": 8.0, "centre_eV": -3.25, "lower_mark_eV": -4.9, "upper_mark_eV": -1.6}, "Ga 4s": {"electrons_per_atom": 1.2, "centre_eV": -7.03, "lower_mark_eV": -9.3, "upper_mark_eV": -2.6}, "Ga 4p": {"electrons_per_atom": 2.5, "centre_eV": -3.23, "lower_mark_eV": -6.8, "upper_mark_eV": -0.6}, "Al 3p": {"electrons_per_atom": 2.4, "centre_eV": -3.21, "lower_mark_eV": -6.5, "upper_mark_eV": -0.5}}, "states_at_the_fermi_level_per_eV_per_atom": 0.3, "mean_states_per_eV_per_atom_in_ranges_from_the_fermi_level": {"−1.5 to 0 eV": 0.73, "−0.3 to 0 eV": 0.67, "0 to 0.3 eV": 0.21, "0 to 1.5 eV": 0.64}, "shares_at_the_fermi_level_percent": {"Ti 3d": 45, "Al 3p": 16, "Fe 3d": 13, "Ir 5d": 11, "Ga 4p": 7, "the rest": 7}, "states_at_the_fermi_level_per_eV_per_atom_of_its_element": {"Ti 3d": 0.41, "Fe 3d": 0.35, "Ir 5d": 0.15, "Ga 4s": 0.011, "Ga 4p": 0.2, "Al 3p": 0.22}}, "structure": {"cell": {"a": 5.923, "b": 12.434, "c": 7.208}, "sites": [["Ti", "4c", 0.2502, 0, 0.4325], ["Ti", "8f", 0.2499, 0.1864, 0.001], ["Fe", "4c", 0.2853, 0, 0.8129], ["Ir", "4d", 0, 0.169, 0.3154], ["Ir", "4e", 0.5, 0.1687, 0.3152], ["Ga", "2a", 0, 0, 0.0857], ["Ga", "2b", 0.5, 0, 0.1035], ["Al", "4d", 0, 0.1353, 0.675], ["Al", "4e", 0.5, 0.1447, 0.6668]], "relaxed_in": "r²SCAN", "starting_structure": "a calculated one from the Open Quantum Materials Database"}, "ground_state": {"method": "r²SCAN", "program": "our DFT code", "energy_above_hull_meV_per_atom": 75, "magnetic_order": "ferromagnetic", "kind_of_order_is_decided_in_this_method": false}, "notes_on_the_results": {"notes": ["Within 1.5 eV of the Fermi level the density of states, per eV and atom and averaged over about 0.1 eV, is highest (1.30) at the upper end of that range. Within 1.5 eV of the Fermi level it is lowest (0.19) at +0.15 eV.", "The remaining notes are on the crystal's structure and ground state.", "The crystal's relaxation began in space group Amm2 with 9 atoms in the primitive cell, and didn't keep that symmetry.", "The magnetic order is undecided, since an order that lay near or below parallel spins in rougher runs has no final run on this structure."]}, "run_times": {"this_property": ["Our DFT code, r²SCAN single point with density of states (36 atoms, 108 k-points, 726-point k-mesh for the density of states, spin-polarised): 24 min on 16 vCPUs (Intel Xeon)."]}}